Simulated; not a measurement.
{"material": "amorphous Sb₅₄Ge₁₃Te₃₃", "family": "selector and phase-change alloys", "design": {"base": "Sb", "second": "Ge", "second_percent": 13, "third": "Te", "third_percent": 33, "fourth": null, "fourth_percent": 0}, "nominal_atomic_percent": {"Ge": 13.0, "Sb": 54.0, "Te": 33.0}, "method": "One cell of this glass, which learned potentials quenched from the melt and DFT then relaxed. One cell's values scatter about the glass's. The melts were cooled under a load, which was chosen to bring six trial glasses near their measured densities. So fast a quench leaves more disorder than a real glass has, and the composition may really crystallise or unmix. VASP then calculated the cells in r²SCAN+rVV10 at one k-point, without spin. A cell counts as relaxed if no force is over 0.15 eV/Å. A learned potential proposes how the ions follow a strain or a field, and directions in which it slides are pinned. That can leave one cell's modulus a fifth too high. The moduli are Voigt's averages, an upper bound. Neighbours are counted within 0.4 Å of the sum of their covalent radii but not across four-membered rings, and their means are over the atoms. The mean bond length averages each kind of bond's median. The formation energy is from the elements' crystals and molecules, whose runs had their own cutoff and k-meshes, with no correction. The electrons' responses are plain r²SCAN's. The spectrum is of independent electrons on a finer mesh, with the empty bands raised by HSE06's shift. Tauc's line is fitted where α is 100,000 to 400,000 per cm. The index is at 1550 nm, from that spectrum alone. The index leaves out the defects' absorption, below the Tauc gap or under 0.25 eV in r²SCAN. A nearly gapless cell's index can be a fifth from the others'.", "check_against_measurements": {"summary": "Against measurements on chalcogenide films and glasses, this method's mean error, and its root-mean-square error in a change, were: density 3% low and 4% (32 cases, and 1 with no value); Young's modulus 14% low and 20% (32 cases); index 7% high and 11% (18 cases); dielectric constant κ 4% high and 24% (8 cases, and 2 with no value); Tauc gap 22% low and 29% (27 cases). Over amorphous materials of all sorts, they were 1% high and 2% for 50 bond lengths, and 1% high and 13% for 53 coordination numbers. Between like materials the Tauc gap did no better than predicting no change. There were too few cases to judge dielectric constant κ. No formation energy or thermal conductivity was compared.", "properties": {"density": {"bar": "met", "least_change_taken_as_resolved": "10%"}, "Young's modulus": {"bar": "missed, with an error in a change of 20%, against a bar of 13% and 44% for predicting no change", "least_change_taken_as_resolved": "22%"}, "refractive index": {"bar": "missed, with an error in a change of 11%, against a bar of 3.5% and 22% for predicting no change", "least_change_taken_as_resolved": "13%"}, "mean bond length": {"bar": "missed, with an error in a change of 2.7% among films, against a bar of 2% and 22% for predicting no change", "least_change_taken_as_resolved": "4%"}, "mean coordination number": {"bar": "missed, with an error in a change of 13% (15% among films), against a bar of 10% and 69% for predicting no change", "least_change_taken_as_resolved": "17%"}}, "failed": {"Tauc gap, between like materials": "an error in a change of 29%, against a bar of 9% and 24% for predicting no change"}}, "atoms_in_the_cell": {"Ge": 13, "Sb": 54, "Te": 33}, "density_g_per_cm3": 5.97, "youngs_modulus_gpa": 30.999, "mean_coordination": 3.02, "mean_bond_length_angstrom": 2.848, "formation_energy_ev_per_atom": 0.067, "refractive_index": 5.902, "tauc_gap_ev": 0.436, "bulk_modulus_gpa": 19.655, "shear_modulus_gpa": 12.528, "electronic_dielectric_constant": 25.661, "hse06_gap_between_levels_at_gamma_ev": 0.566, "failures": [], "structure_from_the_learned_potential": {"cubic_cell_side_angstrom": 14.671, "positions_angstrom": {"Ge": [[2.952, 9.377, 12.979], [2.72, 11.049, 9.014], [12.801, 5.958, 0.714], [2.252, 12.647, 10.92], [0.258, 5.9, 2.055], [5.769, 6.639, 5.842], [11.62, 9.361, 6.399], [3.617, 12.804, 7.44], [4.411, 12.598, 12.133], [13.761, 13.674, 2.764], [4.542, 11.005, 14.037], [0.502, 11.379, 7.919], [3.524, 8.534, 10.583]], "Sb": [[0.476, 11.312, 5.269], [8.471, 7.353, 10.011], [5.856, 13.725, 3.505], [1.08, 0.456, 11.029], [8.092, 5.726, 14.267], [12.323, 2.148, 9.954], [1.346, 13.151, 14.623], [4.835, 7.509, 8.174], [7.142, 9.278, 8.164], [7.064, 2.148, 1.231], [10.236, 4.114, 9.625], [4.881, 8.206, 2.15], [7.963, 14.371, 14.07], [0.981, 0.676, 6.615], [14.044, 11.476, 1.267], [6.95, 9.984, 14.658], [1.422, 9.686, 2.465], [11.89, 5.592, 4.756], [7.252, 13.188, 9.416], [10.461, 12.521, 4.863], [8.357, 11.752, 12.776], [1.82, 3.96, 13.982], [12.111, 3.788, 13.882], [10.577, 6.014, 2.224], [3.538, 6.687, 4.219], [14.595, 2.392, 0.965], [5.227, 2.951, 7.618], [7.698, 8.405, 5.418], [13.18, 13.484, 5.34], [10.476, 5.428, 12.146], [6.932, 7.797, 12.558], [12.621, 12.29, 11.541], [14.232, 3.747, 3.513], [8.098, 2.515, 10.848], [1.38, 0.34, 2.337], [12.542, 7.285, 11.417], [5.616, 10.049, 4.254], [2.086, 2.516, 4.576], [10.362, 8.919, 14.305], [13.913, 3.261, 7.812], [10.183, 13.529, 10.642], [2.496, 13.328, 5.068], [11.042, 0.211, 8.248], [4.504, 6.412, 12.036], [10.38, 7.013, 6.82], [13.122, 8.253, 14.107], [11.949, 0.722, 1.711], [12.137, 10.356, 3.877], [0.781, 7.394, 7.077], [9.626, 13.684, 1.802], [1.488, 3.99, 9.506], [10.008, 1.037, 12.486], [12.341, 1.688, 4.416], [6.113, 3.842, 3.437]], "Te": [[5.744, 10.786, 10.746], [13.6, 9.295, 8.28], [10.057, 8.966, 2.565], [3.148, 0.575, 8.538], [13.802, 13.371, 9.016], [3.469, 11.749, 1.632], [8.222, 0.613, 3.764], [4.801, 0.362, 1.201], [5.765, 0.078, 11.343], [6.114, 12.604, 6.819], [10.493, 9.288, 10.929], [2.856, 4.516, 6.839], [10.877, 11.708, 14.205], [10.288, 3.279, 5.389], [1.326, 6.959, 9.903], [8.218, 1.139, 8.283], [7.212, 6.588, 2.303], [4.956, 1.597, 5.093], [3.008, 1.644, 12.872], [7.462, 11.488, 2.628], [10.159, 11.261, 7.445], [0.901, 10.922, 12.409], [12.712, 5.913, 8.243], [10.068, 3.27, 1.258], [14.491, 4.418, 12.032], [3.608, 4.436, 2.348], [7.298, 4.695, 6.647], [14.172, 7.723, 3.857], [13.695, 14.49, 13.109], [6.196, 3.733, 13.612], [1.894, 7.857, 0.196], [5.919, 5.279, 9.862], [3.022, 9.174, 6.381]]}}, "structure_relaxed_by_dft": {"cubic_cell_side_angstrom": 14.831, "positions_angstrom": {"Ge": [[3.058, 9.528, 13.221], [2.821, 11.128, 9.103], [12.917, 5.97, 0.749], [2.215, 12.669, 11.033], [0.228, 5.908, 2.108], [5.784, 6.706, 5.969], [11.82, 9.454, 6.438], [3.588, 12.98, 7.539], [4.367, 12.759, 12.288], [13.804, 13.846, 2.647], [4.579, 11.229, 14.283], [0.603, 11.491, 7.919], [3.515, 8.637, 10.797]], "Sb": [[0.507, 11.55, 5.23], [8.471, 7.39, 10.067], [5.841, 13.949, 3.46], [1.056, 0.335, 11.056], [8.137, 5.873, 14.381], [12.465, 2.218, 10.137], [1.34, 13.242, 14.783], [4.81, 7.559, 8.346], [7.133, 9.345, 8.311], [7.232, 2.199, 1.27], [10.304, 4.09, 9.864], [4.935, 8.373, 2.295], [8.074, 14.448, 14.259], [1.109, 0.798, 6.567], [14.144, 11.556, 1.212], [6.986, 10.07, 14.813], [1.363, 9.825, 2.46], [12.049, 5.602, 4.771], [7.287, 13.152, 9.537], [10.72, 12.661, 4.982], [8.398, 11.845, 12.944], [1.989, 3.802, 14.201], [12.234, 3.779, 14.023], [10.674, 6.101, 2.294], [3.561, 6.735, 4.227], [14.793, 2.459, 1.013], [5.336, 3.026, 7.76], [7.746, 8.509, 5.55], [13.391, 13.762, 5.306], [10.604, 5.5, 12.356], [6.895, 7.88, 12.605], [12.822, 12.392, 11.561], [14.549, 3.709, 3.612], [8.232, 2.452, 11.084], [1.342, 0.274, 2.251], [12.586, 7.447, 11.625], [5.716, 10.22, 4.372], [2.367, 2.638, 4.654], [10.527, 9.021, 14.619], [13.912, 3.479, 7.965], [10.347, 13.684, 10.773], [2.55, 13.555, 5.099], [11.209, 0.273, 8.406], [4.457, 6.451, 12.169], [10.59, 7.067, 6.821], [13.275, 8.328, 14.332], [11.972, 0.786, 1.6], [12.365, 10.486, 3.936], [0.785, 7.433, 7.034], [9.74, 13.774, 1.856], [1.377, 4.108, 9.691], [10.153, 0.959, 12.708], [12.38, 1.728, 4.334], [6.319, 4.002, 3.427]], "Te": [[5.641, 10.906, 10.828], [13.838, 9.384, 8.275], [10.201, 9.199, 2.669], [3.142, 0.617, 8.619], [13.948, 13.467, 9.012], [3.474, 11.87, 1.769], [8.326, 0.532, 3.793], [4.881, 0.448, 1.161], [5.738, 14.811, 11.283], [6.125, 12.917, 6.944], [10.468, 9.312, 10.941], [2.923, 4.503, 6.901], [10.971, 11.782, 14.253], [10.325, 3.337, 5.368], [1.324, 6.971, 9.859], [8.342, 1.083, 8.515], [7.319, 6.824, 2.321], [5.23, 1.708, 5.144], [2.927, 1.418, 13.011], [7.408, 11.625, 2.526], [10.321, 11.338, 7.494], [0.855, 10.869, 12.404], [12.76, 6.068, 8.49], [10.178, 3.397, 1.314], [14.773, 4.539, 12.328], [3.904, 4.657, 2.203], [7.391, 4.812, 6.82], [14.3, 7.805, 3.836], [13.862, 14.527, 13.192], [6.37, 3.776, 13.802], [1.95, 7.975, 0.202], [5.843, 5.21, 10.016], [3.007, 9.161, 6.423]]}}, "run_times": ["melt and quench on a learned NEP in LAMMPS, and an anneal on PET-MAD-S 1.6, 6 runs (100 atoms): 1,108 to 1,373 s each on 4 vCPUs (AMD EPYC).", "r²SCAN+rVV10 relaxation in VASP, 6 runs (100 atoms): 585 to 1,771 s each on 16 vCPUs (AMD EPYC, Intel Xeon).", "r²SCAN response to a field in VASP, with no result, 3 runs: 101 to 12,417 s each on 16 vCPUs (AMD EPYC).", "r²SCAN+rVV10 elastic constants in VASP, 6 runs (100 atoms): 897 to 1,426 s each on 16 vCPUs (AMD EPYC, Intel Xeon).", "HSE06 levels in VASP, 4 runs (100 atoms): 139 to 210 s each on 16 vCPUs (AMD EPYC, Intel Xeon).", "r²SCAN optical spectrum in VASP, 4 runs (100 atoms): 481 to 560 s each on 16 vCPUs (AMD EPYC).", "r²SCAN response to a field in VASP (100 atoms): 4,461 s on 16 vCPUs (Intel Xeon).", "r²SCAN+rVV10 force constants in VASP (100 atoms): 758 s on 16 vCPUs (AMD EPYC)."]}